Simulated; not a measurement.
{"formula": "KBaB5O9", "space_group": "P2_1/c", "property": "an insulator's band gap by Slater's half-occupation idea, a semilocal stand-in for GW", "method": {"name": "the DFT-1/2 method, starting from the crystal as relaxed in r²SCAN", "program": "VASP 6.6.1; Quantum ESPRESSO 7.5 for the free atoms' tabulated potentials", "run_in": "PBEsol-1/2", "in_general": "Ferreira, Marques and Teles's method (2008) adds to PBEsol the change in an atom's potential on losing half an electron, cut off to give the widest gap. It is self-consistent, without spin–orbit coupling. Against Tran and Blaha's measured gaps (2017), ours average 0.3 eV too wide for 32 semiconductors (at worst 1.0), and too narrow for five wide-gap oxides (0.5), seven wide-gap halides (1.0), and copper(I) oxide and halides (0.9). Quantum ESPRESSO's atomic code gives that change in the potential, and VASP the levels. Our own scripts trim the change, add it to the PAW data, choose the shells and radii, and find the band edges.", "caveats": ["Its base functional and its rule for d shells were kept here partly because the alternatives overshot measured gaps further, and this crystal may have been among those compared."]}, "values": {"band_gap_in_PBEsol-1/2_in_eV": 8.03, "excess_of_the_least_direct_gap_over_the_band_gap_in_PBEsol-1/2_in_eV": 0}, "structure": {"cell": {"a": 6.69, "b": 14.509, "c": 8.482, "beta": 104.49}, "sites": [["K", "4e", 0.0335, 0.0856, 0.3411], ["Ba", "4e", 0.4079, 0.7273, 0.4442], ["B", "4e", 0.0457, 0.1537, 0.8599], ["B", "4e", 0.0847, 0.2443, 0.6185], ["B", "4e", 0.2968, 0.5617, 0.729], ["B", "4e", 0.3313, 0.1155, 0.7288], ["B", "4e", 0.42, 0.548, 0.1739], ["O", "4e", 0.0078, 0.1848, 0.0156], ["O", "4e", 0.0147, 0.7305, 0.7604], ["O", "4e", 0.0912, 0.5744, 0.6964], ["O", "4e", 0.2456, 0.1891, 0.6038], ["O", "4e", 0.2595, 0.1299, 0.8733], ["O", "4e", 0.2828, 0.0256, 0.6529], ["O", "4e", 0.361, 0.6356, 0.1486], ["O", "4e", 0.3691, 0.0264, 0.2698], ["O", "4e", 0.4372, 0.6313, 0.7273]], "relaxed_in": "r²SCAN", "starting_structure": "a measured one from the Crystallography Open Database"}, "notes_on_the_results": {"notes": ["Band gap in PBEsol-1/2, by VASP, on the structure that r²SCAN gave: 8.03 eV, direct, at Γ.", "In plain PBEsol, the valence top's projection on the atoms' orbitals is 95% O p. Half an electron was taken from O 2p.", "The radius was scanned on a coarser k-mesh, where plain PBEsol gives a gap of 5.11 eV. With O 2p's potential cut off at 1.24, 1.45 and 1.70 Å, the gap is 7.48, 8.00 and 7.60 eV, so 1.47 Å was taken, at the peak of a curve through those.", "With the correction, the projection is 95% O p at the valence top, and 32% K s, 32% O s and 12% Ba d at the conduction bottom. Only 27% of the bottom projects on the atoms' orbitals, so much of it lies outside their spheres, which those shares don't show.", "Band gap in r²SCAN itself, by our DFT code in the ground state: 5.62 eV, indirect, from a point near k = (0.26, 0, 0.13) to Γ. Here k is in the reciprocal axes of the conventional cell."]}, "run_times": {"this_calculation": ["VASP, PBEsol-1/2 ground state and band-edge search, with the coarser runs that choose the correction (64 atoms, 12 k-points): 50 min on 16 vCPUs (AMD EPYC)."]}}